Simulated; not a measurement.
{"film": "TiSi2", "face": "C54-TiSi₂(131)", "precursor": "Ti(N(CH3)2)4", "co_reactants": ["Si2Cl6", "H2"], "about": "A calculated cycle of thermal atomic layer deposition (ALD), in growth on one face of the film itself, so it says nothing of nucleation on another material. Its values are calculated, and use a measurement only where they say so. The precursor and the process may never have been tried, and volatility wasn't calculated. * marks an adsorbed species, (g) a gas and (s) a solid. Formulas show which atoms are joined, and no multiple bonds.", "caveat": "In rev-vdW-DF2's tests of this slab with Cl, CO and an adatom, a finer k-mesh than the energies' moved an energy of adsorption by up to 0.01 eV (0.8%), a wider cell (where the site was the same) by 0.008 eV (0.5%), and more held layers by 0.01 eV (0.7%), where the percentages are of those energies' mean size. By rev-vdW-DF2's static energies this ending would take up more Si even at the film's Si-poor limit, so a lone fragment here binds to a face that would probably be partly covered. The film is taken to be this form of the crystal, though it may grow in another, or be amorphous.", "series": ["Thermal ALD on C54-TiSi₂(131) with Si2Cl6 and then H2, in which the metal's precursor changes", "Thermal ALD on C54-TiSi₂(131) from Ti(N(CH3)2)4, in which the co-reactant changes", "Thermal ALD from Ti(N(CH3)2)4 and Si2Cl6 and then H2, in which the film or its face changes"], "conditions": "Ti(N(CH3)2)4 at 10 Pa for 2 s, then Si2Cl6 at 100 Pa for 10 s, then H2 at 100 Pa for 10 s, each followed by 5 s in vacuum.", "method": {"slab": "The slab was cut from the crystal at rev-vdW-DF2's lattice (a = 4.805, b = 8.267, c = 8.541 Å), and is 7.5 Å thick, with its lowest 50% of atoms held and Si and Ti outermost. In rev-vdW-DF2 its surface energy is 10% above that of the lowest face that was tried, (111), at chemical potentials midway between those of the film's equilibria with its two neighbouring solids.", "dft": "Plane-wave PAW DFT in our DFT code. Each adsorbed fragment and each step was calculated alone on a slab about 11 to 14 Å wide. Learned potentials proposed poses and paths, and rev-vdW-DF2 gave the structures and the adsorbates' harmonic vibrations. r²SCAN+rVV10, optB88-vdW and RPBE are single points on those. optB88-vdW is close kin to rev-vdW-DF2, so their agreement shows little. RPBE has no dispersion, and can leave a molecule unbound on those structures, which acts as a false barrier to its landing, so its kinetics means little for bulky precursors.", "network": "The steps were listed by rule: the loss of each ligand, the scissions of small fragments, chosen transfers of H and of ligands, and the ways to volatile products. A step outside that list may be faster. A metal complex or silane that any of our cycles doses is taken only in the pose in which it lands, even where a step makes it on the face. Some have a form that is lower by 0.2 to about 2 eV, so such a step can be far too slow. A larger ligand breaks down only by the one or two routes that a rough search with the learned potential PET-MAD found easiest, and takes H in one order. That choice matters: for one Ru precursor, adding other cycles' carbon fragments cut the growth 7 to 600 times, and the precursor's own deposition thousands of times.", "rates": "Harmonic transition-state theory, on the adsorbates' own modes less a saddle's lowest, with those under 50 cm⁻¹ raised to that, and ideal gases with their full entropy. There's no tunnelling, and equivalent paths count once. Diffusion and a molecule's landing in its adsorbed state are assumed to have no barrier. An atom joins or leaves a solid, with no barrier, as a bare adatom. On a flat face a lone one usually lies well above the solid, so the last ligand may leave more easily at a real step or island. A metal atom can also do so with one of the face's O, as at a kink, and in a further run with one halogen. Either can give etching, which may or may not be real. Where DFT's layers of a compound film's own elements, or of Al or Zn, gather into islands, atoms also pass straight between those and the solids, which can speed etching as well as growth, though a step's values are a lone adatom's. Other atoms first have to leave theirs.", "simulation": "Our own mean-field rate equations, with 15 sites a nm² and nothing fitted to measurements, ran from the clean face for up to 100 cycles. Residues can go on building up for thousands, so even a growth that isn't marked as still changing may later fall, or stop. By-products never return, one with a metal, Si or B but no C or H leaves no faster than its vapour pressure in that functional allows (where it isn't also a reactant, and the calculated solids and 100 Pa of O2 can make it up; RPBE's is often many powers of ten above the others', and can give false etching), and the face keeps its structure. In a cycle, residues stay on top and block the face, and a solid that their chemical potentials favour is only noted. The precursor was also run by itself, on the steps that all its cycles on this face share, and once more with its metal's carbides, nitrides, oxides and phosphides free to grow and one atomic layer of the film within reach. Any carbon of its own can also become graphite, with no barrier, in a third such run, and in no other. In those three its own O, and its N except on a nitride, are crowded as its other fragments are. No other solid has a surface of its own, so the model can miss the growth of an oxide that ends a real window. The cycles ended sooner only where they repeated exactly, or were very slow to integrate. Any others are marked as still changing if their deposit varied by over 5% plus 0.005 atoms a nm² in the last 30, unless they swing. A swing's mean can depend on the time steps. The metal and each calculated compound of the film's two elements can grow, with no barrier to nucleation or to mixing, though a bare metal atom reaches a compound only through its pure solid, and one atomic layer of the earlier film can react in each cycle, or in the whole of a reactant's run by itself. Many windows rest on that depth. Si or B that nothing takes up stays adsorbed, so its dose limits itself by assumption. Bare foreign adatoms that are under 1e-20 a site name no solid, unless the face also holds islands of them, or bare carbon chains.", "crowding": "A fragment's binding weakens as in DFT's layers of it, or of one with the same two or more atoms other than H, and steeply beyond the densest, which a small cell can make too sharp for a large ligand. Any other, and NH3, is raised by the layer's spreading pressure times its van der Waals footprint, and if it's volatile by at most its binding. Any attraction in DFT's layers is left out, unless single atoms gather into islands. A gas with a calculated vapour pressure counts as volatile above 1e-4 Pa, a sharp switch that can itself start or stop the growth. Only this cycle's own layers lend their curves, so another cycle on this face may crowd the same fragment differently. A molecule that may lie on top of the layer takes almost no room, so one that evaporates slowly can pile up past a layer. A metal complex's saddle is raised as its reactants are, and any other by the mean of its two sides. There are no hydrogen bonds between unlike species, so NH3 and H2O are hindered too much. In 5678 of our rev-vdW-DF2 calculations of a fragment or a saddle in a layer of another, made after this rule was chosen, the mean rise was 0.52 eV, and 0.80 eV by this rule, whose mean error was 0.50 eV (77% of the rises' mean size). 40% of those layers were of O, CO, Cl or F, and 75% on pure metals. A full layer can jam, since a step's products need their whole size in it, which can give a false lack of growth. Growth can be very sensitive to those sizes: making one residue 7% smaller cut one cycle's a hundredfold, and giving fragments that differ only in H their own sizes, in place of one, moved some onsets by over 200 K, in several functionals alike. The model also assumes that H crowds only H, that bare metal atoms crowd only each other, that a co-reactant's own O, N, halogen, Si, B, Al or Zn species crowd only each other (but for O beside a halide or oxide precursor), and that all the rest crowd each other. In DFT's layers those groups do crowd each other. The assumption stands in for a real layer's defects and for reactions on top of it, so the groups' amounts can add up to more than a real face holds. One further run has a single group. Where a layer was calculated in two cells, and its lone fragment binds more strongly in the wider one than in the narrower, that gain is left out, as is any smaller repulsion."}, "checks_against_measurements": ["This model missed our pass mark against published processes (70% of each outcome right, and temperatures within 50 K, better than guessing their median and 75% in order). So did an earlier version, whose cases guided its changes. It ran at its own doses, on flat faces, and is fitted to no case, but wasn't built blind to any. Growth counted, self-limited or not, at any temperature that the paper tried, unless one foreign solid stayed favoured. The figures are rev-vdW-DF2's. Its new cases are too few for a pass. Of 6 processes that grew the metal, it grew it in 3, but all of those are just old cases with one more dose. In 6 that grew an oxide or a nitride, it grew no metal, but nothing else either. For 7 precursors, its temperatures of decomposition were a mean 219 K from the published ones (42% of the absolute temperature; +162 K with its sign), or 120 K (23%; +40 K) if their carbon can become graphite, against 85 K for guessing their median. Many of the published ones are only upper bounds, and one is disputed. On the old cases, which are no test of the changes, it grew the metal in 19 of the 24 that did (RPBE in 4, and rev-vdW-DF2 in 2 if every adsorbate crowds every other), and wrongly in 3 of the 11 that didn't. It was off by 78 K (16%; +58 K) in 18 lowest reported temperatures of growth, against 47 K for guessing, and by 267 K (50%; +255 K) in 8 of decomposition, or 126 K (24%; +37 K) with graphite, against 86 K. Temperatures outside 50 to 650 °C count as those ends, and without graphite 9 of the 15 precursors didn't decompose below 650 °C. Most of the processes that grew the metal burn the ligands of Ru, Rh or Ir, and none confirms the model's growth from a chloride, or of a silicide or an aluminide.", "The model also missed our pass mark on published processes for Co, Cu, Ni, Pt, W and four nitrides, with no silicide or aluminide among them. They were listed beforehand, but the model was then changed after runs on closely related cycles, and a few weren't calculated. In rev-vdW-DF2 it grew the metal in 13 of 15 that did (7 if every adsorbate crowds every other, and 4 in RPBE), though two of those were only a Cu precursor's own decomposition. The count stayed at 13 until more of nitrogen's steps were added, which made it 14, but that came after these results had been seen, so the gain is no test. It grew the metal in just 2 of 12 more that had been set aside as poorer tests. It grew a conducting nitride in 2 of 10 that did, and only from 450 °C. Of 28 that gave an oxide, another nitride or nothing, it wrongly grew the conductor in 11 (4 with that crowding), and nothing in 14. With O₂ or O₃ as the only co-reactant, all 12 processes of Co, Cu, Ni and W really gave oxides, but it gave the metal in 7. It was off by a mean 122 K (23% of the absolute temperature; +89 K with its sign) in 11 lowest reported temperatures of growth, most of all on the nitrides, against 79 K for guessing their median. In 11 temperatures of decomposition, many only bounds and none on Cu or Ni, it was off by 264 K (51%; +264 K), or 135 K (26%; +84 K) with graphite, against 66 K. Those figures count as 650 °C the 2 that didn't grow below that, and the 7 that didn't decompose (1 with graphite).", "Against the tabulated enthalpies of 26 whole reactions of 12 precursors (halides, carbonyls and RuO₄), for each molecule of precursor, the mean absolute error was 1.57 eV (47% of the mean size) in rev-vdW-DF2, 1.59 (47%) in r²SCAN+rVV10, 1.94 (57%) in optB88-vdW and 1.76 (52%) in RPBE. Every one was too far uphill in every method, so the methods' spread doesn't show this error. VASP repeated three of them in all but RPBE, and was a further 0.05 to 0.36 eV uphill (2% to 13% of the error). In rev-vdW-DF2, 93 differences between them of over 0.3 eV (5.1 on average) were 15% off, and 95% had the right sign. So rev-vdW-DF2 missed our pass mark (0.5 eV and 15%). For 3 that burn two precursors' ligands, the mean absolute error was 5.53 eV (8.9% of the mean size) in rev-vdW-DF2, 4.46 (7.1%) in r²SCAN+rVV10, 5.67 (9.1%) in optB88-vdW and 4.88 (7.8%) in RPBE. So rev-vdW-DF2 missed our pass mark (the same).", "Against 15 barriers of small molecules on Ru, Rh, Ir and NiAl, derived from measurements (three are those of functionals that match molecular beams, one of them RPBE), the mean absolute error was 0.41 eV (46% of the mean size) in rev-vdW-DF2, 0.50 (55%) in r²SCAN+rVV10, 0.35 (39%) in optB88-vdW and 0.16 (18%) in RPBE. On average rev-vdW-DF2 put the 7 from the gas 0.56 eV (77%) too low, the 5 splittings on the surface 0.29 eV (31%) too low and the 3 recombinations 0.28 eV (22%) too high. In rev-vdW-DF2, 29 differences between them of over 0.2 eV (0.87 on average) were 58% off, and 86% had the right sign. So rev-vdW-DF2 missed our pass mark (0.2 eV and 25%, with differences under 50% off and 85% right in sign). RPBE met it. Trends between faces are barely tested. No measured case had a halogen, a precursor or a large ligand, or was on Mo or a silicide.", "Against 9 binding energies of H, O and small molecules on Ru, Rh and Ir, derived from measurements, the mean absolute error was 0.33 eV (29% of the mean size) in rev-vdW-DF2, 0.49 (43%) in r²SCAN+rVV10, 0.33 (29%) in optB88-vdW and 0.29 (25%) in RPBE. In rev-vdW-DF2, all of them were too strong. RPBE's error is mostly that of NH₃ and two alkanes, which it binds too weakly or not at all. In rev-vdW-DF2, 7 differences between them of over 0.2 eV (0.61 on average) were 25% off, and 100% had the right sign. So rev-vdW-DF2 missed our pass mark (0.2 eV and 25%, with differences under 50% off and 85% right in sign). Trends between faces are barely tested. No measured case had a halogen, a precursor or a large ligand, or was on Mo or a compound."], "this_network": {"fragments": 80, "steps": {"with a saddle": 113, "with no saddle on their lowest proposed path": 3, "with an estimated top": 4, "dropped, since a fragment of theirs falls apart by itself": 3, "left out for want of a value": 2}, "layers": 18, "left_out": ["SiCl2SiCl3* → SiCl3* + SiCl2*", "SiCl* + H* → HCl* + Si*"]}, "how_steps_are_given": "Each functional's list is the reaction energy and the barrier (electronic, in eV), and log10 of the rate constant per second at 200, 300 and 400 °C. All are for the bare face, and count from reactants that lie apart, so crowding changes them. A rate is the constant times each reactant's coverage, and a landing's is for one site at its dose's pressure. The bonds and the prefactor are rev-vdW-DF2's, and the prefactor goes with the electronic barrier at 300 °C. The lists of fastest steps rank only scissions, chosen transfers and desorption, and not additions or most other reverse steps, which may be faster.", "cycle": {"simulation": "rev-vdW-DF2's at 375 °C", "outcome": "self-limited growth, off the film's composition, with solid TiN favoured", "its last cycle's balance for each Ti atom, to two figures, without traces but with side reactions, which an endless supply of gas can make huge": "Ti(N(CH3)2)4(g) → Ti(s) + 0.12 HN(CH3)2(g) + 0.088 CH3NCH2(g) + 0.24 C2H4(g) + 3.6 HCN(g) + 2 H2(g) + 3.4 CH4(g) + 0.12 NH3(g)", "route": "One closed route along that cycle's net flows, for one unit of Ti. Others run beside it, so its net reaction needn't be the balance. On balance this route takes up no Si2Cl6 and H2.", "net": {"reaction": "Ti(N(CH3)2)4(g) → Ti(s) + 4 HCN(g) + 2 H2(g) + 4 CH4(g)", "electronic energy, and free energy at 200, 300 and 400 °C with each gas at 1 bar, in eV": {"rev-vdW-DF2": [7.04, -0.01, -1.28, -2.53], "r²SCAN+rVV10": [7.66, 0.61, -0.65, -1.91], "optB88-vdW": [6.93, -0.12, -1.39, -2.64], "RPBE": [5.07, -1.98, -3.24, -4.5]}, "agreement": "The functionals agree on the sign at 300 °C, where they differ by up to 2.59 eV, or 158% of its mean size.", "by_other_methods": {"about": "Enthalpy at 298 K, partly from measurement. The gases and the solid's free atoms are in each method, in Gaussians, with rev-vdW-DF2's vibrations. The atoms condense by their elements' measured enthalpies of sublimation (CRC Handbook, 2000), and a compound forms from its elements in rev-vdW-DF2. It has no spin–orbit coupling, whose lowering of a heavy atom would put deposition further downhill. No rate or simulation uses it. Against the tabulated enthalpies of 12 reductions of gaseous halides and oxides by H₂, the mean absolute error was 0.46 eV (20% of the mean size) in ωB97M-V, 0.55 (23%) in ωB97M(2) and 0.35 (15%) in CCSD(T). So ωB97M-V missed our pass mark (0.5 eV and 15%). On the 26 reactions by which the slabs' methods were checked, the mean absolute error was 0.72 eV (21% of the mean size) in ωB97M-V, 0.85 (25%) in ωB97M(2) and 0.32 (9.4%) in CCSD(T). On the 3 that burn ligands, the mean absolute error was 1.68 eV (2.7% of the mean size) in ωB97M-V, 1.68 (2.7%) in ωB97M(2) and 0.32 (2.1%) in CCSD(T) (on the 1 that gave a value). No scored case had Rh or Ir.", "enthalpy_at_25_°C_eV": {"CCSD(T)": 4.97, "ωB97M-V": 4.71, "ωB97M(2)": 4.8}}}, "doses": [{"dose": "Ti(N(CH3)2)4", "sum": "Ti(N(CH3)2)4(g) → Ti(s) + 4 HCN(g) + 10 H2(g) + 2 C2*", "steps": [{"step": "Ti(N(CH3)2)4(g) → Ti(N(CH3)2)4*", "rev-vdW-DF2": [-2.84, 0.0, 3.7, 3.7, 3.7], "r²SCAN+rVV10": [-3.1, 0.0, 3.7, 3.7, 3.7], "optB88-vdW": [-2.9, 0.0, 3.7, 3.7, 3.7], "RPBE": [0.13, 0.13, -10.2, -9.7, -9.3]}, {"step": "Ti(N(CH3)2)4* → Ti(N(CH3)2)3* + N(CH3)2*", "note": "Its lowest proposed path had no saddle. Any further barrier is the height of a pose on that path over the lowest one.", "rev-vdW-DF2": [-1.56, 0.12, 12.7, 12.9, 13.1], "r²SCAN+rVV10": [-1.53, 0.2, 11.9, 12.3, 12.6], "optB88-vdW": [-1.58, 0.03, 13.0, 13.1, 13.1], "RPBE": [-2.05, 0.0, 13.0, 13.1, 13.1], "log10_prefactor": 14.0}, {"step": "Ti(N(CH3)2)3* → Ti(N(CH3)2)2* + N(CH3)2*", "rev-vdW-DF2": [-0.16, 1.09, 0.9, 3.0, 4.4], "r²SCAN+rVV10": [-0.09, 1.2, -0.2, 2.0, 3.6], "optB88-vdW": [-0.15, 1.05, 1.4, 3.4, 4.7], "RPBE": [-0.3, 1.05, 1.3, 3.3, 4.7], "bonds_at_the_saddle": "Ti–N 2.89 Å", "log10_prefactor": 12.5}, {"step": "Ti(N(CH3)2)2* → Ti(CH3NCH2)(N(CH3)2)* + H*", "rev-vdW-DF2": [0.17, 0.48, 8.2, 8.8, 9.3], "r²SCAN+rVV10": [0.2, 0.53, 7.6, 8.3, 8.9], "optB88-vdW": [0.17, 0.55, 7.4, 8.2, 8.8], "RPBE": [0.21, 0.66, 6.2, 7.2, 7.9], "bonds_at_the_saddle": "C–H 1.77 Å", "log10_prefactor": 13.0}, {"step": "Ti(CH3NCH2)(N(CH3)2)* → Ti(N(CH3)2)* + CH3NCH2*", "rev-vdW-DF2": [0.89, 1.59, -4.1, -1.2, 0.8], "r²SCAN+rVV10": [0.96, 1.82, -6.5, -3.2, -0.9], "optB88-vdW": [0.96, 1.65, -4.8, -1.8, 0.3], "RPBE": [1.04, 1.82, -6.5, -3.2, -0.9], "bonds_at_the_saddle": "Ti–N 2.77 Å", "log10_prefactor": 12.8}, {"step": "Ti(N(CH3)2)* → Ti(CH3NCH2)* + H*", "rev-vdW-DF2": [0.27, 0.58, 7.7, 8.6, 9.2], "r²SCAN+rVV10": [0.29, 0.6, 7.5, 8.4, 9.0], "optB88-vdW": [0.28, 0.64, 7.1, 8.0, 8.7], "RPBE": [0.26, 0.63, 7.2, 8.1, 8.8], "bonds_at_the_saddle": "C–H 1.53 Å", "log10_prefactor": 13.7}, {"step": "Ti(CH3NCH2)* → Ti* + CH3NCH2*", "note": "Its lowest proposed path had no saddle. Any further barrier is the height of a pose on that path over the lowest one.", "rev-vdW-DF2": [0.35, 0.7, 5.8, 7.1, 8.1], "r²SCAN+rVV10": [0.35, 0.72, 5.6, 7.0, 8.0], "optB88-vdW": [0.38, 0.69, 5.8, 7.2, 8.2], "RPBE": [0.56, 0.78, 5.0, 6.5, 7.5], "log10_prefactor": 13.3}, {"step": "N(CH3)2* → CH3NCH2* + H*", "times": "2", "rev-vdW-DF2": [-0.03, 1.08, 1.3, 3.1, 4.3], "r²SCAN+rVV10": [-0.08, 1.05, 1.7, 3.4, 4.6], "optB88-vdW": [0.04, 1.2, 0.1, 2.1, 3.4], "RPBE": [0.3, 1.47, -2.8, -0.4, 1.4], "bonds_at_the_saddle": "C–H 1.64 Å", "log10_prefactor": 12.6}, {"step": "CH3NCH2* → CH3NCH* + H*", "times": "4", "rev-vdW-DF2": [0.11, 0.6, 8.6, 9.5, 10.1], "r²SCAN+rVV10": [0.14, 0.67, 7.8, 8.9, 9.6], "optB88-vdW": [0.14, 0.66, 8.0, 9.0, 9.7], "RPBE": [0.22, 0.7, 7.5, 8.5, 9.3], "bonds_at_the_saddle": "C–H 1.68 Å", "log10_prefactor": 14.7}, {"step": "CH3NCH* → CH3NC* + H*", "times": "4", "rev-vdW-DF2": [0.45, 0.75, 7.5, 8.7, 9.5], "r²SCAN+rVV10": [0.56, 0.85, 6.4, 7.8, 8.7], "optB88-vdW": [0.44, 0.8, 7.0, 8.3, 9.2], "RPBE": [0.41, 0.71, 7.9, 9.0, 9.8], "bonds_at_the_saddle": "C–H 1.67 Å", "log10_prefactor": 15.3}, {"step": "CH3NC* → CH2NC* + H*", "times": "4", "rev-vdW-DF2": [0.5, 0.84, 4.7, 6.0, 6.9], "r²SCAN+rVV10": [0.54, 0.87, 4.4, 5.7, 6.7], "optB88-vdW": [0.49, 0.9, 4.1, 5.5, 6.5], "RPBE": [0.56, 1.02, 2.7, 4.4, 5.5], "bonds_at_the_saddle": "C–H 1.74 Å", "log10_prefactor": 13.4}, {"step": "CH2NC* → CN* + CH2*", "times": "4", "rev-vdW-DF2": [-0.79, 0.99, 2.7, 4.4, 5.7], "r²SCAN+rVV10": [-0.95, 1.01, 2.5, 4.3, 5.5], "optB88-vdW": [-0.74, 1.0, 2.6, 4.3, 5.6], "RPBE": [-0.48, 1.2, 0.5, 2.6, 4.1], "bonds_at_the_saddle": "N–C 2.00 Å", "log10_prefactor": 13.1}, {"step": "CH2* → CH* + H*", "times": "4", "rev-vdW-DF2": [0.16, 0.8, 5.6, 7.0, 7.9], "r²SCAN+rVV10": [0.13, 0.88, 4.8, 6.2, 7.3], "optB88-vdW": [0.1, 0.83, 5.3, 6.7, 7.6], "RPBE": [0.25, 0.82, 5.4, 6.7, 7.7], "bonds_at_the_saddle": "C–H 1.66 Å", "log10_prefactor": 13.9}, {"step": "CH* → C* + H*", "times": "4", "rev-vdW-DF2": [0.74, 1.53, -1.9, 0.7, 2.6], "r²SCAN+rVV10": [0.84, 1.72, -4.0, -1.0, 1.1], "optB88-vdW": [0.7, 1.61, -2.8, 0.0, 2.0], "RPBE": [0.85, 1.56, -2.3, 0.4, 2.3], "bonds_at_the_saddle": "C–H 1.71 Å", "log10_prefactor": 14.2}, {"step": "CN* + H* → HCN*", "times": "4", "rev-vdW-DF2": [-0.13, 0.58, 7.3, 8.4, 9.2], "r²SCAN+rVV10": [-0.14, 0.62, 6.9, 8.1, 8.9], "optB88-vdW": [-0.24, 0.59, 7.3, 8.4, 9.2], "RPBE": [-0.23, 0.44, 8.8, 9.6, 10.2], "bonds_at_the_saddle": "C–H 1.54 Å", "log10_prefactor": 13.5}, {"step": "HCN* → HCN(g)", "times": "4", "rev-vdW-DF2": [2.09, 2.09, -4.6, -0.8, 1.8], "r²SCAN+rVV10": [2.2, 2.2, -5.7, -1.8, 1.0], "optB88-vdW": [2.12, 2.12, -4.9, -1.0, 1.6], "RPBE": [1.32, 1.32, 3.7, 6.0, 7.6], "log10_prefactor": 17.6}, {"step": "2 C* → C2*", "times": "2", "rev-vdW-DF2": [-0.7, 0.98, 2.5, 4.3, 5.5], "r²SCAN+rVV10": [-0.61, 1.2, 0.1, 2.3, 3.9], "optB88-vdW": [-0.44, 1.04, 1.8, 3.7, 5.0], "RPBE": [-0.84, 0.9, 3.3, 5.0, 6.1], "bonds_at_the_saddle": "C–C 2.20 Å", "log10_prefactor": 12.9}, {"step": "2 H* → H2*", "times": "10", "rev-vdW-DF2": [0.09, 0.53, 7.7, 8.7, 9.4], "r²SCAN+rVV10": [0.08, 0.51, 8.0, 8.9, 9.5], "optB88-vdW": [0.07, 0.58, 7.2, 8.2, 9.0], "RPBE": [0.02, 0.5, 8.0, 8.9, 9.6], "bonds_at_the_saddle": "H–H 1.12 Å", "log10_prefactor": 13.3}, {"step": "H2* → H2(g)", "times": "10", "rev-vdW-DF2": [10.4, 10.9, 11.3], "r²SCAN+rVV10": [0.43, 0.43, 9.9, 10.5, 11.0], "optB88-vdW": [0.38, 0.38, 10.4, 11.0, 11.3], "RPBE": [0.17, 0.17, 12.7, 12.8, 12.9], "log10_prefactor": 14.3}, {"step": "Ti* → Ti(s)", "reaction_energy_eV": {"rev-vdW-DF2": -0.28, "r²SCAN+rVV10": -0.21, "optB88-vdW": -0.27, "RPBE": -0.27}}]}, {"dose": "H2", "sum": "8 H2(g) + 2 C2* → 4 CH4(g)", "steps": [{"step": "H2(g) → H2*", "times": "8", "rev-vdW-DF2": [0.0, 5.8, 5.7, 5.7], "r²SCAN+rVV10": [-0.43, 0.0, 5.8, 5.7, 5.7], "optB88-vdW": [-0.38, 0.0, 5.8, 5.7, 5.7], "RPBE": [-0.17, 0.0, 5.8, 5.7, 5.7]}, {"step": "H2* → 2 H*", "times": "8", "rev-vdW-DF2": [-0.09, 0.43, 8.0, 8.7, 9.1], "r²SCAN+rVV10": [-0.08, 0.42, 8.2, 8.8, 9.2], "optB88-vdW": [-0.07, 0.51, 7.2, 8.0, 8.5], "RPBE": [-0.02, 0.48, 7.6, 8.3, 8.8], "bonds_at_the_saddle": "H–H 1.12 Å", "log10_prefactor": 12.5}, {"step": "C2* + H* → CHC*", "times": "2", "rev-vdW-DF2": [-0.15, 0.78, 5.1, 6.6, 7.6], "r²SCAN+rVV10": [-0.16, 0.83, 4.6, 6.1, 7.2], "optB88-vdW": [-0.17, 0.81, 4.7, 6.2, 7.3], "RPBE": [-0.21, 0.79, 5.0, 6.5, 7.5], "bonds_at_the_saddle": "C–H 1.62 Å", "log10_prefactor": 13.4}, {"step": "CHC* + H* → CH2C*", "times": "2", "rev-vdW-DF2": [-0.49, 0.59, 6.8, 7.9, 8.7], "r²SCAN+rVV10": [-0.53, 0.59, 6.7, 7.9, 8.7], "optB88-vdW": [-0.55, 0.59, 6.8, 7.9, 8.7], "RPBE": [-0.68, 0.53, 7.4, 8.5, 9.2], "bonds_at_the_saddle": "C–H 1.72 Å", "log10_prefactor": 13.1}, {"step": "CH2C* + H* → CH2CH*", "times": "2", "rev-vdW-DF2": [-0.22, 0.53, 8.0, 8.9, 9.6], "r²SCAN+rVV10": [-0.28, 0.55, 7.8, 8.8, 9.5], "optB88-vdW": [-0.22, 0.58, 7.5, 8.5, 9.3], "RPBE": [-0.25, 0.54, 7.9, 8.9, 9.5], "bonds_at_the_saddle": "C–H 1.68 Å", "log10_prefactor": 13.6}, {"step": "CH2CH* → C2H2* + H*", "times": "2", "rev-vdW-DF2": [0.13, 0.69, 6.6, 7.7, 8.5], "r²SCAN+rVV10": [0.15, 0.69, 6.6, 7.7, 8.5], "optB88-vdW": [0.13, 0.73, 6.2, 7.3, 8.2], "RPBE": [0.15, 0.8, 5.4, 6.7, 7.6], "bonds_at_the_saddle": "C–H 1.49 Å", "log10_prefactor": 13.8}, {"step": "C2H2* → 2 CH*", "times": "2", "rev-vdW-DF2": [-0.04, 1.14, 2.0, 4.0, 5.4], "r²SCAN+rVV10": [-0.25, 1.14, 2.0, 4.0, 5.4], "optB88-vdW": [-0.15, 1.13, 2.1, 4.0, 5.4], "RPBE": [0.13, 1.25, 0.9, 3.1, 4.6], "bonds_at_the_saddle": "C–C 2.20 Å", "log10_prefactor": 14.0}, {"step": "CH* + H* → CH2*", "times": "4", "rev-vdW-DF2": [-0.16, 0.63, 6.7, 7.8, 8.7], "r²SCAN+rVV10": [-0.13, 0.75, 5.5, 6.8, 7.8], "optB88-vdW": [-0.1, 0.73, 5.7, 7.0, 8.0], "RPBE": [-0.25, 0.57, 7.4, 8.4, 9.2], "bonds_at_the_saddle": "C–H 1.66 Å", "log10_prefactor": 13.4}, {"step": "CH2* + H* → CH3*", "times": "4", "rev-vdW-DF2": [-0.02, 0.78, 4.4, 5.9, 6.9], "r²SCAN+rVV10": [-0.04, 0.8, 4.1, 5.7, 6.7], "optB88-vdW": [-0.06, 0.77, 4.5, 5.9, 7.0], "RPBE": [-0.19, 0.7, 5.2, 6.6, 7.5], "bonds_at_the_saddle": "C–H 1.67 Å", "log10_prefactor": 12.7}, {"step": "CH3* + H* → CH4*", "times": "4", "rev-vdW-DF2": [-0.33, 0.63, 7.4, 8.5, 9.3], "r²SCAN+rVV10": [-0.35, 0.66, 7.1, 8.3, 9.1], "optB88-vdW": [-0.35, 0.63, 7.4, 8.5, 9.4], "RPBE": [-0.51, 0.54, 8.4, 9.3, 10.0], "bonds_at_the_saddle": "C–H 1.75 Å", "log10_prefactor": 14.1}, {"step": "CH4* → CH4(g)", "times": "4", "rev-vdW-DF2": [0.44, 0.44, 9.9, 10.6, 11.0], "r²SCAN+rVV10": [0.51, 0.51, 9.2, 10.0, 10.5], "optB88-vdW": [0.46, 0.46, 9.8, 10.4, 10.9], "RPBE": [0.04, 0.04, 13.0, 13.1, 13.1], "log10_prefactor": 14.5}]}]}, "competing_reactions": {"fastest_steps_of_each_reactant_and_ligand": {"Ti(N(CH3)2)4*": [{"step": "Ti(N(CH3)2)4* → Ti(N(CH3)2)3* + N(CH3)2*", "values": "as above"}, {"step": "Ti(N(CH3)2)4* + H* → Ti(N(CH3)2)3* + HN(CH3)2*", "note": "Its top isn't a converged saddle, but is held where a learned potential's was.", "rev-vdW-DF2": [-1.8, 0.84, 6.1, 7.7, 8.8], "r²SCAN+rVV10": [-1.89, 0.93, 5.2, 6.9, 8.1], "optB88-vdW": [-1.79, 0.81, 6.5, 8.0, 9.0], "RPBE": [-2.37, 0.42, 10.7, 11.4, 12.0], "log10_prefactor": 15.1}, {"step": "Ti(N(CH3)2)4* → Ti(CH3NCH2)(N(CH3)2)3* + H*", "rev-vdW-DF2": [-0.34, 0.91, 5.1, 6.5, 7.5], "r²SCAN+rVV10": [-0.29, 1.0, 4.1, 5.7, 6.8], "optB88-vdW": [-0.29, 0.99, 4.2, 5.8, 6.9], "RPBE": [-0.21, 1.08, 3.4, 5.1, 6.3], "bonds_at_the_saddle": "C–H 1.65 Å", "log10_prefactor": 14.5}, {"step": "Ti(N(CH3)2)4* → Ti(N(CH3)2)4(g)", "rev-vdW-DF2": [2.84, 2.84, -4.7, 0.3, 3.8], "r²SCAN+rVV10": [3.1, 3.1, -7.5, -2.0, 1.9], "optB88-vdW": [2.9, 2.9, -5.3, -0.2, 3.4], "RPBE": [-0.13, 0.0, 13.0, 13.1, 13.1], "log10_prefactor": 25.3}], "Si2Cl6*": [{"step": "Si2Cl6* → SiCl2SiCl3* + Cl*", "rev-vdW-DF2": [-2.63, 0.12, 11.2, 11.4, 11.6], "r²SCAN+rVV10": [-2.55, 0.19, 10.5, 10.8, 11.0], "optB88-vdW": [-2.6, 0.12, 11.2, 11.4, 11.6], "RPBE": [-2.32, 0.27, 9.6, 10.1, 10.5], "bonds_at_the_saddle": "Si–Cl 2.07 Å", "log10_prefactor": 12.5}, {"step": "Si2Cl6* → 2 SiCl3*", "note": "Its top isn't a converged saddle, but is held where a learned potential's was.", "rev-vdW-DF2": [-3.04, 8.8, 9.5, 10.0], "r²SCAN+rVV10": [-2.84, 0.52, 7.4, 8.3, 9.0], "optB88-vdW": [-2.87, 0.44, 8.2, 9.0, 9.6], "RPBE": [-2.45, 0.77, 4.7, 6.1, 7.1], "log10_prefactor": 12.9}, {"step": "Si2Cl6* → Si2Cl6(g)", "rev-vdW-DF2": [1.16, 1.16, 5.4, 7.4, 8.7], "r²SCAN+rVV10": [1.21, 1.21, 4.9, 6.9, 8.3], "optB88-vdW": [1.3, 1.3, 4.0, 6.2, 7.7], "RPBE": [-0.22, 0.0, 13.0, 13.1, 13.1], "log10_prefactor": 17.6}], "H2*": [{"step": "H2* → H2(g)", "values": "as above"}, {"step": "H2* → 2 H*", "values": "as above"}], "N(CH3)2*": [{"step": "N(CH3)2* → CH3NCH2* + H*", "values": "as above"}]}, "the_precursor_alone": {"about": "One dose and purge of the precursor on the clean face at 400 °C, in rev-vdW-DF2's simulation.", "gases_given_off_less_taken_up_per_nm2": {"H2(g)": 30, "HCN(g)": 11, "Ti(N(CH3)2)4(g)": -3.2, "HN(CH3)2(g)": 0.52, "CH3NCH2(g)": 0.22}, "left_on_each_nm2": {"C2*": 6.3, "Si*": 2.5, "N*": 0.75, "SiN(CH3)2*": 0.23}, "one_of_its_routes": "2/3 TiSi2(s) + Ti(N(CH3)2)4(g) → 1/3 Ti5Si4(s) + 4 HCN(g) + 10 H2(g) + 2 C2*", "steps": [{"step": "Ti(N(CH3)2)4(g) → Ti(N(CH3)2)4*", "values": "as above"}, {"step": "Ti(N(CH3)2)4* → Ti(N(CH3)2)3* + N(CH3)2*", "values": "as above"}, {"step": "Ti(N(CH3)2)3* → Ti(N(CH3)2)2* + N(CH3)2*", "values": "as above"}, {"step": "Ti(N(CH3)2)2* → Ti(CH3NCH2)(N(CH3)2)* + H*", "values": "as above"}, {"step": "Ti(CH3NCH2)(N(CH3)2)* → Ti(N(CH3)2)* + CH3NCH2*", "values": "as above"}, {"step": "Ti(N(CH3)2)* → Ti(CH3NCH2)* + H*", "values": "as above"}, {"step": "Ti(CH3NCH2)* → Ti* + CH3NCH2*", "values": "as above"}, {"step": "N(CH3)2* → CH3NCH2* + H*", "times": "2", "values": "as above"}, {"step": "CH3NCH2* → CH3NCH* + H*", "times": "4", "values": "as above"}, {"step": "CH3NCH* → CH3NC* + H*", "times": "4", "values": "as above"}, {"step": "CH3NC* → CH2NC* + H*", "times": "4", "values": "as above"}, {"step": "CH2NC* → CN* + CH2*", "times": "4", "values": "as above"}, {"step": "CH2* → CH* + H*", "times": "4", "values": "as above"}, {"step": "CH* → C* + H*", "times": "4", "values": "as above"}, {"step": "CN* + H* → HCN*", "times": "4", "values": "as above"}, {"step": "HCN* → HCN(g)", "times": "4", "values": "as above"}, {"step": "2 C* → C2*", "times": "2", "values": "as above"}, {"step": "2 H* → H2*", "times": "10", "values": "as above"}, {"step": "H2* → H2(g)", "times": "10", "values": "as above"}, {"step": "Ti* → Ti(s)", "values": "as above"}, {"step": "5/6 TiSi2(s) → 1/6 Ti5Si4(s) + Si*", "times": "2", "reaction_energy_eV": {"rev-vdW-DF2": -0.44, "r²SCAN+rVV10": -0.5, "optB88-vdW": -0.53, "RPBE": -0.46}}, {"step": "1/2 Ti(s) + Si* → 1/2 TiSi2(s)", "times": "2", "reaction_energy_eV": {"rev-vdW-DF2": -0.21, "r²SCAN+rVV10": -0.22, "optB88-vdW": -0.13, "RPBE": -0.18}}]}, "by_thermodynamics": {"about": "Each reactant's most favourable overall reaction by itself or with the film, whatever its rate, among the calculated solids and this network's gases, by rev-vdW-DF2's free energy at 300 °C.", "Ti(N(CH3)2)4": {"reaction": "11/3 TiSi2(s) + Ti(N(CH3)2)4(g) → 22/3 SiC(s) + 2/3 TiC(s) + 4 TiN(s) + 12 H2(g)", "electronic energy, and free energy at 200, 300 and 400 °C with each gas at 1 bar, in eV": {"rev-vdW-DF2": [-8.92, -16.74, -17.83, -18.94], "r²SCAN+rVV10": [-9.59, -17.41, -18.49, -19.6], "optB88-vdW": [-10.24, -18.06, -19.14, -20.25], "RPBE": [-4.33, -12.15, -13.23, -14.34]}, "agreement": "The functionals agree on the sign at 300 °C, where they differ by up to 5.91 eV, or 34% of its mean size."}, "Si2Cl6": {"reaction": "3/2 TiSi2(s) + Si2Cl6(g) → 5 Si(s) + 3/2 TiCl4(g)", "electronic energy, and free energy at 200, 300 and 400 °C with each gas at 1 bar, in eV": {"rev-vdW-DF2": [-0.51, -0.89, -0.96, -1.03], "r²SCAN+rVV10": [-0.49, -0.87, -0.95, -1.02], "optB88-vdW": [-1.12, -1.5, -1.57, -1.64], "RPBE": [-0.65, -1.03, -1.1, -1.17]}, "agreement": "The functionals agree on the sign at 300 °C, where they differ by up to 0.62 eV, or 54% of its mean size."}, "H2": "none"}, "decomposition_in_the_gas": {"method": "Single points in Gaussian bases in our DFT code, on PBE0-D3(BJ) structures, for the single steps that a search with the learned potential OrbMol-v2 found likeliest. Saddles have transition-state theory's rates, and bonds that break without one a ceiling, from rejoining at every collision. The rates are for 10 Pa of the vapour in 100 Pa of N2, and are forward ones alone, so less is lost where the products rejoin. Surfaces, chains and routes of several steps aren't counted, and can be far faster. Against 5 measured rates of silanes' and aluminium alkyls' eliminations at high pressure, the rates were off by a mean factor of 18.1 in ωB97M-V, 19.8 in PBE0-D3(BJ) and 86.0 in r²SCAN-D4. As free-energy barriers, in ωB97M-V, 8 differences between them of over 0.2 eV (0.68 on average) were 29% off, and 100% had the right sign. So ωB97M-V missed our pass mark (tenfold, with differences under 50% off and 85% right in sign). No transition metal's rate was checked, nor the slowing at low pressure. These rates aren't in the simulation.", "Ti(N(CH3)2)4": {"fastest_at_400_°C": "Ti(N(CH3)2)4 → Ti(CH3NCH2)(N(CH3)2)2 + HN(CH3)2", "log10 of the calculated channels' forward rate per second at 200, 300 and 400 °C": {"ωB97M-V": [-4.0, -1.0, 1.2], "PBE0-D3(BJ)": [-3.4, 0.4, 2.3], "r²SCAN-D4": [-4.3, -0.2, 2.1], "ωB97M(2)": [-3.9, -0.7, 1.4], "CCSD(T)": [-4.5, -0.7, 1.4]}}, "Si2Cl6": {"fastest_at_400_°C": "Si2Cl6 → SiCl4 + SiCl2", "log10 of the calculated channels' forward rate per second at 200, 300 and 400 °C": {"ωB97M-V": [-7.2, -3.5, -1.0], "PBE0-D3(BJ)": [-7.7, -3.9, -1.3], "r²SCAN-D4": [-7.7, -4.0, -1.3], "ωB97M(2)": [-8.3, -4.4, -1.7], "CCSD(T)": [-8.8, -4.8, -2.1]}}, "H2": {"fastest_at_400_°C": "H2 → 2 H", "log10 of a ceiling on the calculated channels' forward rate per second at 200, 300 and 400 °C": {"ωB97M-V": [-39.8, -31.6, -25.8], "PBE0-D3(BJ)": [-38.0, -30.1, -24.5], "r²SCAN-D4": [-39.4, -31.3, -25.6], "ωB97M(2)": [-39.8, -31.6, -25.8], "CCSD(T)": [-40.2, -31.9, -26.1]}}}}, "simulated_growth": {"about": "Simulated every 25 °C. Growth is the metal's atoms a nm² in the last cycle, and counts from 0.15. It's unlimited, as in chemical vapour deposition, if it's over 30 or if a dose of the precursor by itself still deposits over a quarter as much after 200 to 1,900 s of it, on the shared steps, which lack any traps or routes that this cycle's add. That deposit may then still be changing, by tenfold or more. What one reactant deposits otherwise is named at about that share, and etching is a net loss of the metal. Such rates assume an endless supply of gas. Self-limited growth needn't be saturated, since the cycle may clear the residues that stop a reactant by itself. A window is where growth is self-limited, the metal's share of the deposit is within 9 at.% of the film's, the precursor doesn't go on depositing with its residues, and no foreign solid is named. One is named only if it's favoured at the end of every dose (in unlimited growth, of the precursor's), among the elements and the incomplete set of compounds, nearly all binary, that were calculated. The face also has to hold over one atom a nm² of each of its foreign elements, even if only in whole ligands, so a solid may be favoured within a window too. Of several, the one that gains most for each of its atoms is named, though another may be more stable. All four functionals put every checked deposition from a halide, a carbonyl or RuO4 too far uphill, by about half of its enthalpy's mean size, so a lack of growth, or etching, may be false even where they agree.", "doubt": "The precursor's carbon has no sink in the model's main runs, so any that stays shuts the face, and limits the growth by assumption. A lack of deposition by the precursor alone, or a window's upper end, is therefore no sign that it's stable. In the other limit, if its carbon can also become graphite with no barrier, which may be too easy, the precursor alone first goes on depositing at 375 °C in rev-vdW-DF2. Only bare C atoms and chains become graphite, so any other fragments can jam the face, and delay that by over 100 K. Near or below the simulated amounts of N*, DFT's layers rebuild the face or react, so their saturation is unsure, and a real face may go on reacting.", "rev-vdW-DF2": {"outcomes": {"50 to 325 °C": "no growth of TiSi2, with solid TiN favoured", "350 to 525 °C": "self-limited growth, off the film's composition, with solid TiN favoured", "550 to 650 °C": "self-limited growth, off the film's composition, with solid TiC favoured"}, "°C": [100, 150, 200, 250, 300, 350, 400], "Ti in a cycle": [0, 0, 0, 0.033, 0.0092, 0.17, 0.95], "Si in a cycle": [0, 0, 0.006, 0, 0, 0, 0], "Ti from the precursor alone, with no sink for its carbon": [0, 0, 0, 0.025, 0, 0, 0], "Ti from the precursor alone, if its residues can form solids, and its carbon graphite, with no barrier": [0, 0, 0, 0.028, 0.0065, 0.0081, 30], "still_changing_in_the_last_cycle": "250 to 275 and 350 to 375 °C", "earlier_cycles_that_did_grow_where_the_last_doesn't,_if_ten_or_more": {"250 °C": 14, "275 °C": 25, "300 °C": 14, "325 °C": 23}, "C left in broken ligands by its first dose": [3.7, 11, 11, 11, 11, 13, 13], "at_325_°C_where_the_cycles_give_no_growth": {"left_on_each_nm2": {"N*": 16, "Ti*": 1.8, "TiCl2*": 1.5, "SiCl2SiCl3*": 1.3}, "most_limiting_step": "Ti(CH3NCH2)(N(CH3)2)* → Ti(N(CH3)2)* + CH3NCH2*, in the dose and purge of Ti(N(CH3)2)4. Its barrier on the bare face is 1.59 eV. Made ten times faster both ways, it raises the growth a few cycles later from 0.014 to 0.027, the most of 36 tried that pile up no residue. Over the last 20 of 200 more cycles the mean growth is 0.17 with that haste, and 0.013 without."}}, "r²SCAN+rVV10": {"outcomes": {"50 to 75 °C": "no growth of TiSi2, with solid TiN favoured", "100 °C": "no growth of TiSi2, with solid SiC favoured", "125 to 475 °C": "no growth of TiSi2, with solid TiN favoured", "500 to 650 °C": "self-limited growth, off the film's composition, with solid TiN favoured"}, "°C": [100, 150, 200, 250, 300, 350, 400], "Ti in a cycle": [0, 0, 0, 0, 0.031, 0.0062, 0], "Si in a cycle": [0, 0, 0, 0.0055, 0.011, 0, 0], "Ti from the precursor alone, with no sink for its carbon": [0, 0, 0, 0, 0.0078, 0.0085, 0], "Ti from the precursor alone, if its residues can form solids, and its carbon graphite, with no barrier": [0, 0, 0, 0, 0.0089, 0.013, 0], "still_changing_in_the_last_cycle": "325 to 350 °C", "earlier_cycles_that_did_grow_where_the_last_doesn't,_if_ten_or_more": {"325 °C": 10, "350 °C": 21, "375 °C": 16, "400 °C": 15}, "C left in broken ligands by its first dose": [3.4, 4.2, 11, 11, 11, 11, 11], "at_400_°C_where_the_cycles_give_no_growth": {"left_on_each_nm2": {"N*": 16, "SiCl2SiCl3*": 1.6, "TiCl2*": 0.94}, "most_limiting_step": "NH2* + H* → NH3*, in the dose and purge of H2. Its barrier on the bare face is 0.98 eV. Made ten times faster both ways, it raises the growth a few cycles later from 0.0046 to 0.01, the most of 42 tried that pile up no residue. Over the last 20 of 200 more cycles the mean growth is 0.024 with that haste, and 0.00046 without."}}, "optB88-vdW": {"outcomes": {"50 to 375 °C": "no growth of TiSi2, with solid TiN favoured", "400 to 525 °C": "self-limited growth, off the film's composition, with solid TiN favoured", "550 to 650 °C": "self-limited growth, off the film's composition, with solid TiC favoured"}, "°C": [100, 150, 200, 250, 300, 350, 400], "Ti in a cycle": [0, 0, 0, 0.032, 0, 0, 0.17], "Si in a cycle": [0, 0, 0, 0.029, 0, 0, 0], "Ti from the precursor alone, with no sink for its carbon": [0, 0, 0, 0, 0.027, 0, 0], "Ti from the precursor alone, if its residues can form solids, and its carbon graphite, with no barrier": [0, 0, 0, 0.007, 0.02, 0.0053, 11], "still_changing_in_the_last_cycle": "50, 250 to 275 and 375 to 425 °C", "earlier_cycles_that_did_grow_where_the_last_doesn't,_if_ten_or_more": {"275 °C": 19, "300 °C": 22, "325 °C": 15, "350 °C": 17, "375 °C": 42}, "C left in broken ligands by its first dose": [4.3, 11, 11, 11, 11, 11, 14], "at_375_°C_where_the_cycles_give_no_growth": {"left_on_each_nm2": {"N*": 16, "Ti*": 1.5, "SiCl2SiCl3*": 1.4, "TiCl2*": 1.3}, "most_limiting_step": "CN* + H* → HCN*, in the dose and purge of Ti(N(CH3)2)4. Its barrier on the bare face is 0.59 eV. Made ten times faster both ways, it raises the growth a few cycles later from 0.0045 to 0.0082, the most of 29 tried that pile up no residue. Over the last 20 of 200 more cycles the mean growth is 0.016 with that haste, and 0.0011 without."}}, "RPBE": {"outcomes": {"50 to 650 °C": "no growth of TiSi2"}, "°C": [100, 150, 200, 250, 300, 350, 400], "Ti in a cycle": [0, 0, 0, 0, 0, 0, 0], "Si in a cycle": [0, 0, 0, 0, 0, 0, 0], "Ti from the precursor alone, with no sink for its carbon": [0, 0, 0, 0, 0, 0, 0], "Ti from the precursor alone, if its residues can form solids, and its carbon graphite, with no barrier": [0, 0, 0, 0, 0, 0, 0], "C left in broken ligands by its first dose": [0, 0, 0, 0, 0, 0, 0], "at_400_°C_where_the_cycles_give_no_growth": {"left_on_each_nm2": {"Si*": 3.3}}}, "rev-vdW-DF2, if every adsorbate crowds every other": {"50 to 75 °C": "no growth of TiSi2", "100 °C": "no growth of TiSi2, with solid TiN favoured", "125 to 150 °C": "no growth of TiSi2, with solid TiC favoured", "175 to 350 °C": "no growth of TiSi2, with solid TiN favoured", "375 to 425 °C": "self-limited growth, off the film's composition, with solid TiN favoured", "450 to 475 °C": "self-limited growth, off the film's composition, with solid TiC favoured", "500 to 525 °C": "self-limited growth, off the film's composition", "550 °C": "no growth of TiSi2", "575 to 600 °C": "self-limited growth, off the film's composition", "625 to 650 °C": "no growth of TiSi2"}, "rev-vdW-DF2, if a metal atom can join or leave the film with one halogen, as at a kink": {"50 to 325 °C": "no growth of TiSi2, with solid TiN favoured", "350 to 525 °C": "self-limited growth, off the film's composition, with solid TiN favoured", "550 to 650 °C": "self-limited growth, off the film's composition, with solid TiC favoured"}}, "one_simulated_cycle": {"about": "Cycle 100 of rev-vdW-DF2's simulation at 375 °C, on each nm². Only the largest amounts are given.", "doses": [{"dose": "Ti(N(CH3)2)4", "gases_given_off_less_taken_up": {"H2(g)": 6.4, "HCN(g)": 2.4, "Ti(N(CH3)2)4(g)": -0.67, "HN(CH3)2(g)": 0.082, "CH3NCH2(g)": 0.059}, "left_after_its_purge": {"N*": 13, "Ti*": 2.0, "TiCl2*": 1.6, "C2*": 1.3, "SiCl2SiCl3*": 1.1}, "change_in_solids": {"Ti(s)": 0.67}}, {"dose": "Si2Cl6", "gases_given_off_less_taken_up": {}, "left_after_its_purge": {"N*": 13, "Ti*": 2.0, "TiCl2*": 1.6, "C2*": 1.3, "SiCl2SiCl3*": 1.1}, "change_in_solids": {}}, {"dose": "H2", "gases_given_off_less_taken_up": {"H2(g)": -5.1, "CH4(g)": 2.3, "C2H4(g)": 0.16, "NH3(g)": 0.083, "HCN(g)": 0.048, "C2H2(g)": 0.006}, "left_after_its_purge": {"N*": 13, "Ti*": 2.0, "TiCl2*": 1.6, "SiCl2SiCl3*": 1.1}, "change_in_solids": {}}], "atoms_still_piling_up_in_each_cycle": {"N": 0.0074}}, "simulated_window_up_to_400_°C": {"rev-vdW-DF2": "none", "r²SCAN+rVV10": "none", "optB88-vdW": "none", "RPBE": "none", "agreement": "No functional has one.", "rev-vdW-DF2, if every adsorbate crowds every other": "none", "rev-vdW-DF2, if the steps whose tops weren't found have no barrier": "none", "rev-vdW-DF2, if a metal atom can join or leave the film with one halogen, as at a kink": "none", "self-limited growth, without the window's other conditions": {"rev-vdW-DF2": "350 to 400 °C", "r²SCAN+rVV10": "none", "optB88-vdW": "400 °C", "RPBE": "none"}}}